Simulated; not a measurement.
{"formula": "Cs2RbAlAs2", "space_group": "Ibam", "property": "orbital make-up of the electronic states", "method": {"name": "r²SCAN+rVV10, with Löwdin's projections of the states", "program": "our DFT code", "known_error": "In our tests on 61 crystals, our DFT code and VASP agreed within 0.05 eV on a centre and 1 point on a share nine times in ten, but another choice of orbitals often changes a share by 10 to 60% of itself, and typically moves a centre by 0.1 eV, or by 0.3 for an early metal's d and 0.7 for a metal's p."}, "notes": ["Our DFT code projects the states on free atoms' orbitals, made orthogonal by Löwdin's method, and our own script averages over energy, so counts and shares are approximate.", "A shell's centre is the mean energy of the middle 80% of its filled states, over all its element's atoms, and its marks are the means around their 10% and 90% points. Its count includes its share of the bonds, so a formally empty shell has one too.", "Energies are from the valence-band top, and states are counted down to −17 eV. A shell may have gaps between its marks, so its centre is a mean and needn't be a level. Weight in a distant band can pull a mark far out, and the centre too.", "The shares of the highest filled and the lowest empty state are means over any states that are degenerate with them. Those within 0.3 eV can differ, since a flatter band nearby can outweigh that state.", "The empty d shell of Cs isn't projected on, so the other atoms' shares take in part of that weight.", "These states are calculated without spin–orbit coupling, which would split Cs 5p and Rb 4p."], "caution": "Some of these results are doubtful; see the notes after them.", "structure": {"cell": {"a": 7.968, "b": 15.682, "c": 6.771}, "sites": [["Cs", "8j", 0.2325, 0.3231, 0], ["Rb", "4a", 0, 0, 0.25], ["Al", "4b", 0.5, 0, 0.25], ["As", "8j", 0.1706, 0.585, 0]], "relaxed_in": "r²SCAN+rVV10", "starting_structure": "a calculated one from the Alexandria database"}, "values": {"filled_shells": {"Cs 5p": {"electrons_per_atom": 5.9, "centre_eV": -9.81, "lower_mark_eV": -10.4, "upper_mark_eV": -9.2}, "Rb 4p": {"electrons_per_atom": 6.0, "centre_eV": -12.44, "lower_mark_eV": -13.0, "upper_mark_eV": -11.8}, "Al 3p": {"electrons_per_atom": 1.9, "centre_eV": null, "lower_mark_eV": null, "upper_mark_eV": -1.2}, "As 4s": {"electrons_per_atom": 1.6, "centre_eV": -9.66, "lower_mark_eV": -10.9, "upper_mark_eV": -6.4}, "As 4p": {"electrons_per_atom": 4.4, "centre_eV": -1.41, "lower_mark_eV": -3.8, "upper_mark_eV": -0.4}}, "shares_within_0.3_eV_of_the_valence_band_top_percent": {"As 4p": 91, "the rest": 9}, "shares_within_0.3_eV_of_the_conduction_band_bottom_percent": {"As 4s": 19, "As 4p": 8, "the rest": 73}, "shares_of_the_highest_filled_state_percent": {"As 4p": 93, "the rest": 7}, "shares_of_the_lowest_empty_state_percent": {"As 4s": 22, "the rest": 78}}, "ground_state": {"method": "r²SCAN+rVV10", "program": "our DFT code", "energy_above_hull_meV_per_atom": 1, "magnetic_order": "none"}, "notes_on_the_results": {"notes": ["Part of Al 3p lies far down, among the s bands, which pull its lower mark down to −10.4 eV, and can pull its centre too, which comes out at −4.41 eV, so neither is given as a value.", "The highest energy at which Cs 5p holds most of the states is −9.23 eV, with no empty range between that and the next filled states. The highest energy at which Rb 4p holds most of the states is −11.78 eV, and the next band begins 0.55 eV above that.", "The rest of the states lies in shells that aren't named, such as most elements' outer s, or in no orbital, as between the atoms. At the conduction-band bottom it is so large that the named shells are a poor description. Most metals' empty p shells aren't projected on, so their neighbours' counts and shares take in part of that weight.", "The remaining notes are on the crystal's structure and ground state.", "At its size, the gap in r²SCAN+rVV10 is typically 20 to 40% too narrow, by our tests, and can be under half the real one."]}, "run_times": {"this_property": ["Our DFT code, r²SCAN+rVV10 single point with density of states (12 atoms, 5×5×5 k-mesh, 9×9×9 k-mesh for the density of states): 63 s on 16 vCPUs (Intel Xeon)."]}}